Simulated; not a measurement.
{"formula": "Ba3PdAl10O20", "space_group": "C2/m", "property": "dielectric response", "method": {"name": "r²SCAN perturbation theory, at 0 K", "program": "dft", "known_error": "In our tests against measurements, in r²SCAN, electronic permittivities under 5, in transition metals' compounds, were typically 10% off (4 crystals), and static ones under 20 were 4% off (85, mostly measured at room temperature)."}, "notes": ["The indices and the reflectance, at normal incidence, hold well below the gap and above the vibrations, and the polarisability is by Clausius and Mossotti's relation. A single permittivity is a mean over directions, and the single index and the reflectance follow from the mean electronic permittivity. The principal indices are listed lowest first, and the birefringence is their spread.", "Tensors have x along a and y in the plane of a and b, and a Born tensor is that of the atom at its site's listed position, with a row for each direction of the field. An element's sites are numbered in the structure's order.", "The listed frequencies are harmonic, at Γ and transverse, with each degenerate set given once. Stability away from Γ wasn't calculated.", "The remaining notes are on the crystal's structure and ground state.", "In our tests on compounds of Rh, Ir, Pd, Pt or Au with oxygen or a halogen, the gap in r²SCAN was typically 30 to 50% narrower than HSE06's, which may itself be too wide."], "structure": {"cell": {"a": 15.597, "b": 11.328, "c": 5.031, "beta": 107.85}, "sites": [["Ba", "2a", 0, 0, 0], ["Ba", "4i", 0.2773, 0, 0.2553], ["Pd", "2b", 0, 0.5, 0], ["Al", "4h", 0, 0.3651, 0.5], ["Al", "8j", 0.1357, 0.287, 0.1647], ["Al", "8j", 0.147, 0.14, 0.6605], ["O", "4i", 0.1066, 0, 0.5331], ["O", "4i", 0.436, 0, 0.5967], ["O", "8j", 0.0702, 0.3753, 0.8817], ["O", "8j", 0.0855, 0.2553, 0.4344], ["O", "8j", 0.138, 0.1518, 0.999], ["O", "8j", 0.2387, 0.3563, 0.3085]], "relaxed_in": "r²SCAN", "starting_structure": "a guess, made by putting other elements into another crystal's structure, and relaxing or resizing it with learned potentials"}, "values": {"static_permittivity": 9.99, "electronic_permittivity": 3.29, "ionic_permittivity": 6.7, "refractive_index": 1.81, "principal_refractive_indices": [1.788, 1.802, 1.851], "birefringence": 0.063, "reflectance_below_the_gap": 0.084, "electronic_polarisability_Å3_per_formula_unit": 43.7, "static_permittivity_tensor": [[9.67, 0, -2.09], [0, 9.71, 0], [-2.09, 0, 10.6]], "electronic_permittivity_tensor": [[3.21, 0, -0.05], [0, 3.25, 0], [-0.05, 0, 3.41]], "born_charges_e": [{"site": "Ba1", "mean": 2.77, "tensor": [[2.91, 0, 0.19], [0, 2.64, 0], [0.27, 0, 2.75]]}, {"site": "Ba2", "mean": 2.77, "tensor": [[3.04, 0, 0.18], [0, 2.31, 0], [0.34, 0, 2.96]]}, {"site": "Pd", "mean": 2.46, "tensor": [[2.04, 0, -0.42], [0, 2.43, 0], [-0.65, 0, 2.92]]}, {"site": "Al1", "mean": 2.89, "tensor": [[2.52, 0, -0.71], [0, 2.71, 0], [-0.6, 0, 3.44]]}, {"site": "Al2", "mean": 2.66, "tensor": [[2.64, -0.26, 0.41], [-0.34, 2.84, -0.38], [0.06, -0.08, 2.49]]}, {"site": "Al3", "mean": 2.69, "tensor": [[2.63, -0.16, -0.07], [-0.22, 2.81, -0.06], [-0.04, -0.05, 2.64]]}, {"site": "O1", "mean": -1.96, "tensor": [[-1.59, 0, -0.12], [0, -2.34, 0], [-0.12, 0, -1.96]]}, {"site": "O2", "mean": -1.79, "tensor": [[-1.39, 0, -0.2], [0, -1.21, 0], [-0.15, 0, -2.77]]}, {"site": "O3", "mean": -1.7, "tensor": [[-1.67, 0.67, -0.05], [0.7, -1.72, 0.04], [0.17, -0.05, -1.7]]}, {"site": "O4", "mean": -1.93, "tensor": [[-1.86, 0.42, 0.27], [0.49, -2.04, 0.25], [0.15, 0.36, -1.9]]}, {"site": "O5", "mean": -2.04, "tensor": [[-1.84, 0.28, 0.13], [0.18, -2.26, -0.15], [0.14, -0.17, -2.04]]}, {"site": "O6", "mean": -1.93, "tensor": [[-2.43, -0.15, -0.2], [0.03, -1.64, -0.04], [-0.11, -0.09, -1.73]]}], "infrared_active_frequencies_cm-1": [68, 80, 85, 101, 107, 135, 149, 152, 165, 183, 207, 213, 239, 265, 269, 279, 302, 305, 330, 337, 347, 362, 364, 369, 374, 395, 405, 433, 451, 458, 495, 501, 532, 539, 573, 580, 592, 603, 631, 644, 684, 701, 709, 726, 757, 768, 824, 836, 847, 935, 938], "permittivity_that_each_adds": [0.01, 0.29, 1.48, 1.03, 0.05, 0.28, 0.07, 0.46, 0.02, 0.05, 0.07, 0.03, 0.01, 0.02, 0.05, 0.02, 0.1, 0.1, 0.12, 0.2, 0.08, 0.14, 0.03, 0.01, 0.01, 0.2, 0.0, 0.07, 0.01, 0.02, 0.23, 0.09, 0.08, 0.01, 0.16, 0.0, 0.15, 0.16, 0.05, 0.17, 0.06, 0.0, 0.06, 0.08, 0.08, 0.06, 0.08, 0.01, 0.06, 0.08, 0.0], "other_optical_frequencies_cm-1": [73, 79, 120, 154, 174, 177, 183, 195, 213, 217, 229, 242, 272, 277, 280, 300, 330, 349, 358, 359, 380, 398, 404, 421, 437, 438, 486, 512, 524, 525, 552, 574, 579, 631, 637, 651, 664, 665, 697, 713, 724, 763, 804, 816, 834, 853, 892, 912], "highest_polar_longitudinal_frequency_cm-1": 986}, "ground_state": {"method": "r²SCAN", "program": "dft", "energy_above_hull_meV_per_atom": 0, "magnetic_order": "none"}, "notes_on_the_results": {"notes": ["Of the 6.70 that the ions add to the mean permittivity, 1.48 comes from the vibration at 85 cm⁻¹ (kinetic energy 63% Ba and 19% O) and 1.03 from that at 101 cm⁻¹ (58% Ba, 24% O and 10% Al). The lowest vibration that adds 0.1 or more is at 80 cm⁻¹ (95% Ba), and adds 0.29. The polar vibrations' mean frequency, weighted by what each adds and taken over inverse squares, is 127 cm⁻¹.", "The lowest optical vibration's kinetic energy is 84% Ba, and the highest one's 77% O and 23% Al.", "The structure's symmetry forbids piezoelectricity."]}, "run_times": {"this_property": ["r²SCAN DFPT Γ-point phonons, permittivity and Born charges with their ground state (34 atoms, 40 k-points, further k-points of its own for the field's response): 1.8 min on 16 vCPUs (AMD EPYC)."]}}